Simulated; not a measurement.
{"reaction": "ZnH(hmds) → ZnH + hmds", "what": "Loss of hmds from (bis(trimethylsilyl)amido)hydridozinc as a radical, in the gas", "ligands": {"hmds": "bis(trimethylsilyl)amido"}, "about": "Each species is calculated as one uncharged molecule in vacuum, in its lowest form found, whatever its form in a real solid, liquid or vapour. Molecules are chosen to fill series, and some have never been made.", "series": ["Loss of hmds from MH(hmds) as a radical, in the gas", "Loss of X from ZnHX as a radical, in the gas", "Loss of hmds from Zn(hmds)Z as a radical, in the gas"], "method": {"program": "The DFT code, in Gaussian basis sets, with all electrons and scalar relativity (X2C).", "structures": "Shapes, conformers and spins were searched with the learned potential OrbMol-v2. The lowest few of each spin were then relaxed in PBE0-D3(BJ), which also gave the harmonic vibrations. That used x2c-TZVPPall on C and H, and the energies' basis on other atoms.", "energies": "Single points on those structures, each with a search for lower electronic states, in x2c-TZVPPall (quadruple zeta from K on) with added diffuse functions, and with no counterpoise correction. Open shells are unrestricted, and so is a singlet where that lowers it. Each species has the spin that is lowest in ωB97M-V, which is the main method. ωB97M(2) is a double hybrid.", "CCSD(T)": "On restricted Hartree–Fock orbitals, in x2c-TZVPPall, plus MP2's change on going to x2c-QZVPPall with added diffuse functions. Hf to Hg instead have cc-pwCVTZ-PP and cc-pwCVQZ-PP, with core potentials. The valence is correlated, with any shells just under it, and the rest is frozen. It isn't extrapolated to a complete basis.", "thermal_terms": "An ideal gas at 1 bar, of rigid rotors with PBE0-D3(BJ)'s unscaled harmonic vibrations. The entropy of modes under about 100 cm⁻¹ is damped by Grimme's formula. Only one conformer counts, so entropies and free energies of floppy molecules are rough. All the methods share these terms, and the spin–orbit shift.", "charges_and_bond_orders": "Intrinsic charges and spin populations come from the DFT code's own form of intrinsic atomic orbitals, and bond orders are Wiberg–Mayer indices in similar orbitals.", "spin_orbit_coupling": "Only degenerate radicals' first-order lowering is counted, from their PBE0 orbitals, or for a free atom from the DFT code's built-in PBE atom."}, "check_against_measurements": "This reaction counts as unchecked, as the check had too few cases like it. On 36 measured main-group bond enthalpies (nearly all to H, halogens or alkyls, and none of them to Ga or In), ωB97M-V is off by a mean of 10 kJ/mol (3.1%), and passes the marks that were set beforehand.", "check_of_the_search": "Of 139 random reactions that were searched again, with 2.5 times the effort and other random starts, 0 of 263 species and 2 of 32 saddles came out over 4 kJ/mol lower. The largest fall in a barrier was 41 kJ/mol (13%). The reaction enthalpies moved by a mean of 0.1 kJ/mol (0.04%). That leaves out 1 whose repeat hadn't ended.", "doubts": ["Some of these results are doubtful; see the notes after them."], "products_less_reactants": {"enthalpy_at_298_K_kJ_per_mol": {"ωB97M-V": 394.4, "PBE0-D3(BJ)": 378.1, "r²SCAN-D4": 374.6, "ωB97M(2)": 407.6, "CCSD(T)": 424.0}, "agreement": "The 5 values agree on its sign. They span 49 kJ/mol, or 13% of ωB97M-V's.", "its_parts_kJ_per_mol": {"ωB97M-V electronic energy": 405.2, "spin–orbit shift": 0.0, "PBE0-D3(BJ) zero-point energy": -15.0, "heating to 298 K": 4.3}, "PBE0-D3(BJ)_entropy_at_298_K_J_per_mol_K": 177, "ωB97M-V_Gibbs_energy_at_1_bar_kJ_per_mol": {"298 K": 342, "500 K": 305, "700 K": 270}, "D3(BJ)_dispersion's_part_of_PBE0's_value_kJ_per_mol": 15.8}, "the_broken_bond_in_PBE0-D3(BJ)": {"ligand": "hmds", "distances_Å": {"Zn–N": 1.823}, "bond_order": 0.38, "relaxed_force_constant_N_per_m": 311, "ligand's_intrinsic_charge_e": -0.72, "ligand's_Bader_charge_e": -0.56, "electronic_energy_to_part_the_unrelaxed_fragments_kJ_per_mol": 400, "their_relaxation_afterwards_kJ_per_mol": {"the rest": -5, "the ligand": -8}}, "ceilings_on_the_rate": {"method": "A rough ceiling, as no path was searched: the equilibrium constant, times the rate at which the two products would rejoin if every collision of hard spheres 5 Å across did so, and at most kT/h. A barrier to rejoining, a change of spin or the need to line up makes the real rate lower, perhaps by powers of ten. It's the forward rate alone, in the high-pressure limit, so a small molecule at a reactor's pressure can be far slower, and a surface far faster. The rates aren't checked against measurements, and an error of 10 kJ/mol changes one 8-fold at 300 °C. The methods share their entropies, whose error can be tenfold too, and isn't in the spread.", "200 °C": {"log10_of_the_rate_per_s": {"ωB97M-V": -24.5, "PBE0-D3(BJ)": -22.7, "r²SCAN-D4": -22.3, "ωB97M(2)": -26.0, "CCSD(T)": -27.8}, "spread_across_methods_in_powers_of_ten": 5.5, "in_ωB97M-V": {"set_by": "the products' parting", "ΔH_kJ_per_mol": 394, "log10_of_the_prefactor_of_exp(−ΔH/RT)_per_s": 19.0}}, "300 °C": {"log10_of_the_rate_per_s": {"ωB97M-V": -16.9, "PBE0-D3(BJ)": -15.5, "r²SCAN-D4": -15.1, "ωB97M(2)": -18.1, "CCSD(T)": -19.6}, "spread_across_methods_in_powers_of_ten": 4.5, "in_ωB97M-V": {"set_by": "the products' parting", "ΔH_kJ_per_mol": 393, "log10_of_the_prefactor_of_exp(−ΔH/RT)_per_s": 18.9}}, "400 °C": {"log10_of_the_rate_per_s": {"ωB97M-V": -11.6, "PBE0-D3(BJ)": -10.4, "r²SCAN-D4": -10.1, "ωB97M(2)": -12.7, "CCSD(T)": -13.9}, "spread_across_methods_in_powers_of_ten": 3.8, "in_ωB97M-V": {"set_by": "the products' parting", "ΔH_kJ_per_mol": 393, "log10_of_the_prefactor_of_exp(−ΔH/RT)_per_s": 18.8}}}, "species": [{"species": "ZnH(hmds)", "name": "(bis(trimethylsilyl)amido)hydridozinc", "formula": "C6H19NSi2Zn", "spin": "singlet", "starts_relaxed": {"by the learned potential": 32, "by DFT, until clearly higher": 1}, "in_PBE0-D3(BJ)": {"bonds_to_the_centre": [{"ligand": "H", "count": 1, "distances_Å": {"Zn–H": 1.504}, "bond_order": 0.65, "relaxed_force_constant_N_per_m": 237, "ligand's_intrinsic_charge_e": -0.45}, {"ligand": "hmds", "count": 1, "distances_Å": {"Zn–N": 1.823}, "bond_order": 0.38, "relaxed_force_constant_N_per_m": 311, "ligand's_intrinsic_charge_e": -0.72}], "angles_degrees": {"H–Zn–N": [180]}, "centre's_charge_e": {"intrinsic": 1.18, "Bader": 0.89}, "dipole_moment_D": 0.1, "highest_filled_level_eV": -6.78, "orbital_gap_eV": 6.44, "zero_point_energy_kJ_per_mol": 616.8, "entropy_at_298_K_J_per_mol_K": 556, "strongest_harmonic_infrared_bands_[cm⁻¹,km/mol]": [[836, 161], [852, 160], [912, 378], [1003, 582], [1271, 172]], "atoms_Å": "Zn 0.000 0.000 0.000; H -1.249 -0.809 -0.220; C 2.818 0.876 2.946; Si 2.770 0.232 1.186; C 2.430 -1.615 1.253; C 4.454 0.504 0.407; N 1.514 0.981 0.266; Si 1.545 2.562 -0.431; C 2.563 2.607 -2.005; C 2.241 3.829 0.763; C -0.217 3.049 -0.866; H 1.860 0.711 3.445; H 3.593 0.372 3.530; H 3.023 1.948 2.971; H 2.426 -2.061 0.255; H 3.199 -2.126 1.838; H 1.470 -1.842 1.730; H 4.483 0.119 -0.614; H 5.230 -0.005 0.984; H 4.715 1.565 0.372; H 2.172 1.899 -2.740; H 2.548 3.602 -2.456; H 3.604 2.342 -1.812; H 3.279 3.608 1.024; H 2.220 4.827 0.317; H 1.662 3.859 1.688; H -0.669 2.362 -1.589; H -0.857 3.079 0.020; H -0.240 4.043 -1.320"}}, {"species": "ZnH", "name": "zinc monohydride", "formula": "HZn", "spin": "doublet", "⟨S²⟩_in_ωB97M-V": 0.756, "starts_relaxed": {"by the learned potential": 8, "by DFT, until clearly higher": 1}, "in_PBE0-D3(BJ)": {"bonds_to_the_centre": [{"ligand": "H", "count": 1, "distances_Å": {"Zn–H": 1.599}, "bond_order": 0.59, "relaxed_force_constant_N_per_m": 145, "ligand's_intrinsic_charge_e": -0.54}], "centre's_charge_e": {"intrinsic": 0.54, "Bader": 0.32}, "centre's_intrinsic_spin_population": 0.54, "dipole_moment_D": 0.49, "highest_filled_level_eV": -5.47, "orbital_gap_eV": 3.16, "zero_point_energy_kJ_per_mol": 9.4, "entropy_at_298_K_J_per_mol_K": 204, "strongest_harmonic_infrared_bands_[cm⁻¹,km/mol]": [[1575, 178]], "atoms_Å": "Zn 0.000 0.000 0.000; H -1.233 0.413 0.929"}}, {"species": "hmds", "name": "bis(trimethylsilyl)aminyl radical", "formula": "C6H18NSi2", "smiles": "C[Si](C)(C)[N][Si](C)(C)C", "spin": "doublet", "⟨S²⟩_in_ωB97M-V": 0.754}], "notes_on_the_results": {"doubts": ["ωB97M-V's reaction energy is 30 kJ/mol below CCSD(T)'s 435 (both electronic), so the main value is unsure."]}, "run_times": ["search over shapes, conformers and spins, with the learned potential OrbMol-v2, 3 runs (2 to 29 atoms): 16 to 112 s each on 4 vCPUs (AMD EPYC, Intel Xeon).", "PBE0-D3(BJ) relaxations and vibrations, in the DFT code (29 atoms): 149 s on 32 vCPUs (AMD EPYC).", "single points in four functionals, with PBE0's charges and bond orders, in the DFT code (29 atoms): 178 s on 16 vCPUs (AMD EPYC).", "PBE0-D3(BJ) relaxations and vibrations, in the DFT code (2 atoms): 15 s on 4 vCPUs (AMD EPYC).", "single points in four functionals, with PBE0's charges and bond orders, in the DFT code (2 atoms): 15 s on 4 vCPUs (AMD EPYC).", "PBE0-D3(BJ) relaxations and vibrations, in the DFT code (27 atoms): 251 s on 8 vCPUs (AMD EPYC).", "single points in four functionals, with PBE0's charges and bond orders, in the DFT code (27 atoms): 218 s on 8 vCPUs (AMD EPYC).", "CCSD(T) in a triple-zeta basis, and MP2 in a quadruple-zeta one, in the DFT code, 2 runs (27 to 29 atoms): 49 to 80 s each on one H200.", "CCSD(T) in a triple-zeta basis, and MP2 in a quadruple-zeta one, in the DFT code (2 atoms): 11 s on 4 vCPUs (AMD EPYC).", "PBE0-D3(BJ) single points of the two unrelaxed fragments, in the DFT code (27 atoms): 23 s on 8 vCPUs (AMD EPYC)."]}